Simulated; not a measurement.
{"formula": "Ga2Te3", "space_group": "Cm", "property": "Bader charges", "method": {"name": "r²SCAN+rVV10, with Bader's analysis of the density", "program": "our DFT code", "known_error": "In our tests on over 100 crystals, our DFT code's and VASP's mean charges of an element differed by 0.01 e in the median, and by about 0.3 e at most, in perchlorates, where our DFT code's match a calculation with all the electrons."}, "notes": ["Sites are numbered by element in the order of the structure's list, and are given only where an element's atoms differ by 0.05 e or more.", "A Bader charge is not an oxidation state: in a salt it's usually smaller, and in an alloy it also counts how the atoms share the space.", "Our own script averages the atoms' charges, and gives any maximum of the density on a bond between two like atoms of a non-metal or metalloid to those atoms.", "Electrons between the atoms, as in an electride, count as an atom's unless the density has a maximum there.", "The values leave out spin–orbit coupling."], "structure": {"cell": {"a": 13.858, "b": 3.944, "c": 11.491, "beta": 95.86}, "sites": [["Ga", "2a", 0, 0, 0], ["Ga", "2a", 0.0149, 0, 0.3374], ["Ga", "2a", 0.2443, 0, 0.8365], ["Ga", "2a", 0.7577, 0, 0.512], ["Te", "2a", 0.0582, 0, 0.7927], ["Te", "2a", 0.333, 0, 0.6437], ["Te", "2a", 0.558, 0, 0.1444], ["Te", "2a", 0.5676, 0, 0.4931], ["Te", "2a", 0.8048, 0, 0.9754], ["Te", "2a", 0.8229, 0, 0.31]], "relaxed_in": "r²SCAN+rVV10", "starting_structure": "a calculated one from the Alexandria database"}, "values": {"mean_charges_e": {"Ga": 0.64, "Te": -0.43}, "charges_of_unlike_sites_e": {"Ga1": 0.64, "Ga2": 0.6, "Ga3": 0.67, "Ga4": 0.67, "Te1": -0.38, "Te2": -0.44, "Te3": -0.5, "Te4": -0.43, "Te5": -0.45, "Te6": -0.37}, "mean_basin_volumes_Å3": {"Ga": 18.2, "Te": 40.0}}, "ground_state": {"method": "r²SCAN+rVV10", "program": "our DFT code", "energy_above_hull_meV_per_atom": 95, "magnetic_order": "none"}, "notes_on_the_results": {"notes": ["The remaining notes are on the crystal's structure and ground state.", "The crystal lies 95 meV per atom above another structure of this formula, one from the Materials Project in space group Cc."]}, "run_times": {"this_property": ["Our DFT code, r²SCAN+rVV10 single point with Bader charges (10 atoms, 324 k-points): 35 s on 16 vCPUs (AMD EPYC)."]}}